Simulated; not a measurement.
{"formula": "MoO3", "space_group": "Pna2_1", "property": "point defect", "of": {"defect": "Ta on Mo's site"}, "method": {"name": "HSE06 supercell at one k-point, with the atoms held where r²SCAN left them after a search in PBEsol, and corrected for its size", "program": "VASP 6.6.1, with our DFT code for the band gap and the permittivities, and pydefect 0.10.1 for the correction", "known_error": "Only two deep acceptors' levels were checked, which were 0.06 and 0.13 eV deeper than measured."}, "notes": ["Charges from +3 to −1 were calculated, in a supercell of 64 atoms whose images lie 10.6 Å apart. There, at one mean-value k-point, away from Γ, VASP relaxed 14 defect structures with PBEsol, and then, with r²SCAN, the best at each charge that the defect held. A relaxation stops, often at its first step in the second functional, once it is predicted to gain under 4 meV more in the first or 8 meV in the second, and that gain is counted. One that runs out of steps may have up to 50 meV left. The size correction (after Kumagai and Oba) uses a static permittivity of 10 to 125 by axis.", "Where Ta has a partly filled d or f shell, its levels are less sure, since its structures and spins are r²SCAN's, and a hybrid too can misplace such a shell.", "Only the nearest neighbours are listed, so longer bonds may be left out.", "In such a compound of Mo, HSE06's gap may be too wide as well as too narrow, and the levels' depths err with it.", "The remaining notes are on the crystal's structure and ground state.", "The gap in r²SCAN is typically 20 to 30% too narrow, by our tests."], "caution": "Some of these results are doubtful; see the notes after them.", "values": {"host_band_gap_eV": 3.08, "stable_charges": null, "transition_levels": [{"charges": "+2/-1", "above_valence_band_eV": null, "below_conduction_band_eV": null}]}, "structure": {"cell": {"a": 5.587, "b": 5.423, "c": 7.164}, "sites": [["Mo", "4a", 0.0834, 0.006, 0], ["O", "4a", 0.0083, 0.9309, 0.2479], ["O", "4a", 0.1987, 0.2867, 0.4594], ["O", "4a", 0.2512, 0.7711, 0.5362]], "relaxed_in": "r²SCAN", "starting_structure": "a calculated one from the Alexandria database"}, "ground_state": {"method": "r²SCAN", "program": "our DFT code", "energy_above_hull_meV_per_atom": 0, "magnetic_order": "none"}, "notes_on_the_results": {"notes": ["VASP then ran HSE06 on five of the defect's structures and on the perfect cell, with the atoms held. Those are the states that were stable in r²SCAN or might become so, and the hybrid hasn't tested any other charge. The valence-band top is the perfect cell's highest level, moved by r²SCAN's step from its k-point to the true top, and the gap of 3.1 eV is HSE06's by our DFT code.", "The study in r²SCAN has these doubts. The closed shell at a charge of +1 came out unstable beside a stable open one, from whose structure it wasn't started. So a lower form or spin of it may have been missed, and its energy and levels aren't settled. That charge may be the lowest in mid-gap, so the energy there isn't settled. The hybrid ran only on its structures, so a level beside a charge of +1 isn't settled here either.", "As the Fermi level rises through the gap, the defect's charge seems to go from +2 to −1. (+2/−1) isn't settled, and came out 1.45 eV above the valence-band top and 1.63 eV below the conduction-band bottom. It takes more than one electron at once (negative U), and there the charge +1 lies 0.33 eV higher and 0 lies 0.50 eV higher.", "Counting from the valence-band top, the study from r²SCAN's energies, in the same gap, has (+3/+2) at 0.02 eV; (+2/−1) at 1.31 eV. Not all of that study's levels are settled.", "At a charge of −1, it has 4 O at 1.82 to 1.98 Å, where Mo had 4 O at 1.73 to 1.91 Å. At a charge of +2, with one unpaired electron and 92% of the atoms' spin on two O, it has 6 O at 1.86 to 2.17 Å, where Mo had 4 O at 1.73 to 1.91 Å, and lies 0.7 Å off the site, and one O atom has moved 1.1 Å off its site.", "At a charge of 0, HSE06 leaves a force of 1.2 eV/Å, net of any in the perfect cell, on an atom of a localised state that misses being stable by 0.50 eV, so that state might gain up to some tenths of an eV by relaxing."]}, "run_times": {"this_property": ["Our DFT code, r²SCAN single point (16 atoms, 48 k-points): 8 s on 4 vCPUs (AMD EPYC).", "Our DFT code, HSE06 single point with band energies (16 atoms, 54 k-points, bands at 3 k-points): 83 s on 16 vCPUs (AMD EPYC).", "Our DFT code, r²SCAN single point with band energies (16 atoms, 96 k-points, bands at 4 k-points): 16 s on 4 vCPUs (AMD EPYC).", "Our DFT code, r²SCAN DFPT Γ-point phonons, permittivity and Born charges with their ground state (16 atoms, 72 k-points, further k-points of its own for the field's response): 51 s on 16 vCPUs (AMD EPYC).", "Our DFT code, r²SCAN DFPT Γ-point phonons with their ground state (16 atoms, 280 k-points): 91 s on 16 vCPUs (AMD EPYC).", "pydefect, finite-size charge corrections, 19 runs: 2 to 4 s each on 4 vCPUs (AMD EPYC), summing to 51 s.", "Its runs, timed or not, include those on the perfect crystal, and the semilocal search for the defect's structures."]}}